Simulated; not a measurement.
{"step": "SiH3N(CH3)2* → SiH2N(CH3)2* + H*", "covered_by": "Me-amd*, 3 in the cell, or 1.9 a nm²", "abbreviations": {"Me-amd": "N,N'-dimethylacetamidinate, C4H9N2"}, "face": "NiSi(111)", "about": "Part of a network of reactions for the thermal atomic layer deposition of NiSi on itself. The slab was cut from the crystal at rev-vdW-DF2's lattice (a = 5.156, b = 3.364, c = 5.600 Å), and is 8.2 Å thick, with its lowest 57% of atoms held and Ni and Si outermost. In rev-vdW-DF2 it had the lowest surface energy, by only 1 to 3%, of 39 endings of 9 low-index faces that aren't polar, each in its smallest cell, at chemical potentials midway between those of the film's equilibria with its two neighbouring solids. In rev-vdW-DF2's tests of this slab with Cl, CO and an adatom, a finer k-mesh than the energies' moved an energy of adsorption by up to 0.01 eV (0.8%), a wider cell (where the site was the same) by 0.009 eV (0.7%), and more held layers by 0.03 eV (2.3%), where the percentages are of those energies' mean size.", "method": "Plane-wave PAW DFT in our DFT code. rev-vdW-DF2 made the structures and vibrations, from starts that learned potentials proposed, and r²SCAN+rVV10, optB88-vdW and RPBE are single points on those structures. optB88-vdW is close kin to rev-vdW-DF2, so their agreement shows little. RPBE has no dispersion, so it binds large fragments too weakly, to the slab and to each other. A star marks what is adsorbed. Energies are electronic, with no zero-point energy unless they say so. PET-MAD ran with D3 dispersion. The slab is Ni56Si64, with its lowest 68 atoms held, in a cell of 1.54 nm² by 25 Å, with a dipole correction. Its k-mesh is 2×2 shifted for structures and 3×3 shifted for energies, which are extrapolated from a Gaussian smearing of 0.2 eV. Each energy had a search for lower electronic states. rev-vdW-DF2's also tested for a magnet, and the other methods have spin only where it found one. In a bond or a structure the slab's atoms are marked (s) and the layer's (l), and z is from the slab's highest atom under the layer alone. Atoms count as bonded within 1.22 times the sum of their covalent radii plus 0.1 Å, and hollows of different stacking aren't told apart. Wavenumbers are with the slab held still, so by the reduced mass the stretch of a bond to one of its atoms is too low, by up to about half where that atom is much the lighter. The layer is held still too, so the stretch of a heavy atom's bond to one of its light atoms can be several times too low. The layer's copies are spectators, and whatever the equation names is added to them. Every structure has that same count, which stay whole on the slab but are arranged anew, and its energy is taken against the layer alone, as its own search arranged it, which needn't be the lowest way. What is added can squeeze the spectators into the rest of a small cell, which can cost more than on a wide face at this coverage. Only a metal atom that is added, bare or in a complex, may bond to spectators, and not if one of its ligands is their like. Any other bond to one counts as another species, and so as another step. Whether such a layer would form, or last at a process's temperature, isn't tested here. Each reactant and product is at its lowest found, in a cell of its own with the whole layer. But SiH3N(CH3)2* was sought by landing the free molecule, so a lower form may lie behind a barrier. A path may pass through such a form, and the values still count from the given one.", "the_layer_alone_in_rev-vdW-DF2": {"copies_by_their_bonds": {"C to 1 Si; N to 1 Si (×2)": 2, "N to 1 Si (×2)": 1}}, "search": "The learned potential PET-MAD began 18 scans and 40 guesses with the bonds half made, tried tops in 64 further arrangements of the spectators, and refined the lowest. DFT tried 3 of its lowest paths, and a lower one may exist. Moves between sites, of the spectators too, are taken to be faster than the step.", "known_errors": ["Against 15 barriers of small molecules on Ru, Rh, Ir and NiAl, derived from measurements (three are those of functionals that match molecular beams, one of them RPBE), the mean absolute error was 0.41 eV (46% of the mean size) in rev-vdW-DF2, 0.50 (55%) in r²SCAN+rVV10, 0.35 (39%) in optB88-vdW and 0.16 (18%) in RPBE. On average rev-vdW-DF2 put the 7 from the gas 0.56 eV (77%) too low, the 5 splittings on the surface 0.29 eV (31%) too low and the 3 recombinations 0.28 eV (22%) too high. In rev-vdW-DF2, 29 differences between them of over 0.2 eV (0.87 on average) were 58% off, and 86% had the right sign. So rev-vdW-DF2 missed our pass mark (0.2 eV and 25%, with differences under 50% off and 85% right in sign). RPBE met it. Trends between faces are barely tested. No measured case had a halogen, a precursor or a large ligand, or was on Mo or a silicide.", "That check is of clean faces. Among spectators only two values were checked, water's binding among O on Ru and CO's barrier to burning among O on Rh (with 0.44 of a layer, against the measured 0.5), and the mean absolute error was 0.18 eV (20% of the mean size) in rev-vdW-DF2, 0.33 (37%) in r²SCAN+rVV10, 0.18 (21%) in optB88-vdW and 0.27 (30%) in RPBE. These are too few for a pass.", "A lower arrangement may exist. A fragment that is no step's reactant has seldom had such a start.", "Of 161 random states and tops on covered faces, a search twice as long from another seed found one lower by over 0.1 eV for 29 (18%), by 1.12 eV at most, and only a higher one for 25. It found one for 1 of the 2 that had none.", "In 14 random cases with no spin in the narrower cells, VASP's r²SCAN+rVV10 gave the saddles' heights over their two ends within 0.008 eV of this program's on average (1.0% of their mean size), and 0.04 eV at worst."], "outcome": "The top is a saddle that was converged on DFT's forces, with a negative curvature along its mode. DFT relaxations from its two sides gave the structures before and after it. Those could stop at 0.05 eV/Å, so either may be a shelf and no true minimum.", "top_above_the_reactants_eV": {"covered": {"rev-vdW-DF2": 0.5, "r²SCAN+rVV10": 0.58, "optB88-vdW": 0.55, "RPBE": 0.24, "range": "0.34 eV, 73% of their mean size (0.08 eV without RPBE)"}, "clean": {"rev-vdW-DF2": 0.08, "r²SCAN+rVV10": 0.06, "optB88-vdW": 0.13, "RPBE": 0.12}}, "top_above_the_free_molecule_eV": {"covered": {"rev-vdW-DF2": -0.64, "r²SCAN+rVV10": -0.79, "optB88-vdW": -0.55, "RPBE": 0.75, "range": "1.54 eV, 226% of their mean size (0.24 eV without RPBE)", "signs": "differ, but only by RPBE's"}, "clean": {"rev-vdW-DF2": -1.13, "r²SCAN+rVV10": -1.33, "optB88-vdW": -1.11, "RPBE": 0.03}}, "rise_of_the_top_from_the_clean_face_eV": {"rev-vdW-DF2": 0.5, "r²SCAN+rVV10": 0.54, "optB88-vdW": 0.56, "RPBE": 0.72, "range": "0.22 eV, 38% of their mean size (0.06 eV without RPBE)", "signs": "agree"}, "entrance": {"about": "A rough estimate of what it costs to get through the layer. PET-MAD pressed the molecule through the layer onto the slab and lifted it off in several ways, and DFT relaxed only the highest point of the lowest one or two, with the height of its centre held and springs that keep its bonds from stretching far, which can raise it. A point whose layer then moved by over 0.8 Å is passed over, so the easiest way in may be lower. It lay 5.2 Å from the slab. That is no saddle, it includes any rearranging of the layer, and the factor has no entropy. The layer moved by up to 0.8 Å in that relaxation, so a point further in may lie higher.", "above_the_free_molecule_eV": {"rev-vdW-DF2": 0.12, "r²SCAN+rVV10": 0.25, "optB88-vdW": 0.03, "RPBE": -0.04, "range": "0.29 eV, 264% of their mean size (0.22 eV without RPBE)", "signs": "differ, but only by RPBE's"}, "°C": [200, 300, 400], "log10_Boltzmann_factor": {"rev-vdW-DF2": [-1.3, -1.1, -0.9], "r²SCAN+rVV10": [-2.7, -2.2, -1.9], "optB88-vdW": [-0.3, -0.3, -0.2], "RPBE": [0.0, 0.0, 0.0], "range": [2.7, 2.2, 1.9], "range_without_RPBE": [2.4, 1.9, 1.7]}}, "rates": {"about": "By transition-state theory, at kT/h over the highest in free energy of the top and the two sides, with no tunnelling, diffusion or count of equivalent paths. Where two fragments meet, a constant is per site, and is to be multiplied by both coverages. The adsorbate's atoms vibrate harmonically on a rigid slab, with imaginary modes and those under 50 cm⁻¹ raised to that, which understates the entropy of what is loosely bound. They leave out the layer's own vibrations and the entropy of its arrangements. The products apart have no energy here, so no rise to them is counted.", "°C": [200, 300, 400], "forward": {"rev-vdW-DF2_zero_point_change_to_the_top_eV": -0.06, "rev-vdW-DF2_prefactor_over_the_top_at_300_°C_per_s": "1.1e+13", "log10_rate_constant_per_s": {"rev-vdW-DF2": [8.3, 9.2, 9.8], "r²SCAN+rVV10": [7.4, 8.5, 9.2], "optB88-vdW": [7.8, 8.8, 9.4], "RPBE": [11.1, 11.5, 11.8], "range": [3.7, 3.0, 2.6], "range_without_RPBE": [0.9, 0.7, 0.6]}}, "from_the_gas": {"about": "Of an ideal gas that is trapped at every collision, and then either leaves or takes this step, on 15 sites a nm². It assumes a free way to where the path begins, which may be a ready hole in the layer, so the real chance may be orders of magnitude lower, as by the entrance's factor.", "collisions_per_site_and_s_at_10_Pa": [9300.0, 8500.0, 7800.0], "log10_chance_per_collision_if_the_way_in_is_free": {"rev-vdW-DF2": [-0.1, -0.5, -1.1], "r²SCAN+rVV10": [0.0, 0.0, -0.3], "optB88-vdW": [-0.4, -1.1, -1.7], "RPBE": [-14.0, -12.6, -11.5], "range": [14.0, 12.6, 11.2], "range_without_RPBE": [0.4, 1.1, 1.4]}}}, "in_rev-vdW-DF2": {"apart": {"SiH3N(CH3)2*": "N to 1 Si; Si to 1 Ni and 1 Si; H to 1 Ni", "H*": "H to 1 Si"}, "along_the_path": {"before": {"eV_against_the_top_on_the_structures_mesh": -0.35, "parting_Si10–H11_Å": 1.72, "bonded": "N to 1 Si; Si to 1 Ni and 1 Si; H to 1 Ni"}, "top": {"eV_against_the_top_on_the_structures_mesh": 0.0, "parting_Si10–H11_Å": 2.53, "bonded": "N to 1 Si; Si to 1 Ni and 1 Si; H to 1 Ni and 1 Si"}, "after": {"eV_against_the_top_on_the_structures_mesh": -0.05, "parting_Si10–H11_Å": 2.77, "bonded": "N to 1 Si; Si to 1 Ni and 2 Si; H to 2 Ni and 1 Si"}}, "at_the_top": {"bonds_to_the_slab_Å": {"N5–Si(s)": [1.96], "Si10–Ni(s)": [2.44], "Si10–Si(s)": [2.46], "H11–Ni(s)": [1.57], "H11–Si(s)": [1.9]}, "own_bonds_Å": {"C1–N5": 1.49, "N5–C6": 1.49, "N5–Si10": 1.98, "Si10–H12": 1.52, "Si10–H13": 1.52}, "bader_charge_e": -0.63, "bader_charges_e": {"C1": 0.28, "N5": -1.44, "C6": 0.28, "Si10": 1.76}, "work_function_eV": {"the_layer_alone": 3.22, "with_it": 2.68}, "wavenumbers_cm-1": "418i 90 109 134 208 225 237 251 289 321 341 426 464 491 712 752 863 887 904 998 1073 1093 1140 1189 1375 1401 1408 1415 1430 1433 1583 1971 1990 2903 2922 2972 2993 2996 3013", "to_the_nearest_spectators_Å": ["H11–N(l) 2.48", "H8–H(l) 2.63", "H11–H(l) 2.69"], "structure_Å": "C1 0.00 0.00 2.57; H2 -0.98 -0.18 2.11; H3 -0.14 0.43 3.58; H4 0.53 -0.96 2.64; N5 0.79 0.95 1.74; C6 2.04 1.25 2.48; H7 2.64 1.99 1.93; H8 2.64 0.34 2.59; H9 1.78 1.66 3.48; Si10 -0.28 2.59 1.44; H11 -2.30 3.97 0.80; H12 -1.17 2.50 2.67; H13 0.86 3.46 1.95; Si(s) 1.18 0.23 -0.05; Si(s) -1.75 1.68 -0.31; Ni(s) -1.20 4.02 -0.32; Si(s) -3.11 5.36 -0.21; N(l) -3.14 6.24 1.33; H(l) 3.57 -2.12 2.40; H(l) -4.22 2.51 1.98"}}, "notes": ["SiH3N(CH3)2* is bound differently on the clean face (N to 1 Si), so the two faces' values are of unlike states.", "Some of the clean face's values are from a cell of another width.", "On the clean face, the saddle's mode hardly changes the reacting Si–H distance, so it's mainly another motion, such as a turn, a slide or an approach to the slab.", "The two faces' tops are bound in unlike ways, so their difference includes a change of path.", "In RPBE the reactant lies above the free molecule at this structure, so barriers and rates from that state mean little there."], "doubts": ["Some of these results are doubtful; see the notes after them."], "notes_on_the_results": {"doubts": ["In rev-vdW-DF2 1 of 8 starts of SiH3N(CH3)2* didn't stay as they were. The lowest of those became N(CH3)2* + SiH3*, 0.30 eV above the given state, which may be short-lived.", "In rev-vdW-DF2 1 of 5 starts of SiH3N(CH3)2* on the clean face didn't stay as they were. The lowest of those became SiH2N(CH3)2* + H*, 0.48 eV below the given state, which may be short-lived.", "On PET-MAD 13 of 112 starts of SiH3N(CH3)2* on the clean face broke up, so it may split as it lands. Its state is only the lowest that stayed whole."]}, "run_times": ["a search for a fragment's layers with the learned potential PET-MAD (240 atoms): 5,788 s on 16 vCPUs (AMD EPYC).", "anneals by molecular dynamics, and relaxations with a learned potential, and not DFT (165 atoms): 123 s on one shared H100.", "relaxations with a learned potential, and not DFT (165 atoms): 2 s on one shared H100.", "rev-vdW-DF2 relaxation of a slab in our DFT code, 5 runs (165 atoms): 231 to 584 s each on 16 vCPUs (AMD EPYC).", "rev-vdW-DF2 single point on a slab in our DFT code, with a search for lower electronic states, 4 runs (165 to 178 atoms): 68 to 925 s each on 16 vCPUs (AMD EPYC, Intel Xeon).", "a search for a fragment's poses with the learned potential PET-MAD (133 atoms): 1,913 s on 16 vCPUs (Intel Xeon).", "a search for a step's saddles with the learned potential PET-MAD, 2 runs (133 to 178 atoms): 2,851 to 3,873 s each on 16 vCPUs (AMD EPYC, Intel Xeon).", "a search for a fragment's poses among spectators with the learned potential PET-MAD (178 atoms): 4,364 s on 16 vCPUs (Intel Xeon).", "rev-vdW-DF2 search for a saddle and its ends in our DFT code, with the learned potential PET-MAD choosing the steps (178 atoms): 1,670 s on 16 vCPUs (AMD EPYC).", "r²SCAN+rVV10 single point on a slab in our DFT code, with a search for lower electronic states, 2 runs (165 to 178 atoms): 345 to 362 s each on 16 vCPUs (AMD EPYC, Intel Xeon).", "optB88-vdW single point on a slab in our DFT code, with a search for lower electronic states, 2 runs (165 to 178 atoms): 99 to 150 s each on 16 vCPUs (AMD EPYC, Intel Xeon).", "RPBE single point on a slab in our DFT code, with a search for lower electronic states, 2 runs (165 to 178 atoms): 69 to 91 s each on 16 vCPUs (AMD EPYC, Intel Xeon).", "rev-vdW-DF2 force constants of an adsorbate by finite differences in our DFT code, 3 runs (178 atoms): 615 to 1,340 s each on 16 vCPUs (AMD EPYC, Intel Xeon)."]}